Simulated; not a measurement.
{"step": "CF3C(O)2CHC(CF3)O* → CHC(CF3)O* + CF3C(O)O*", "face": "Rh(100)", "about": "Part of a network of reactions for the thermal atomic layer deposition of Rh on itself. The slab was cut from the crystal at rev-vdW-DF2's lattice (a = 3.811 Å), and is 7.6 Å thick, with its lowest 60% of atoms held. In rev-vdW-DF2 its surface energy is 14% above that of the lowest face that was tried, (111). In rev-vdW-DF2's tests of this slab with Cl, CO and an adatom, a finer k-mesh than the energies' moved an energy of adsorption by up to 0.01 eV (0.6%), a wider cell (where the site was the same) by 0.007 eV (0.4%), and more held layers by 0.02 eV (1.1%), where the percentages are of those energies' mean size.", "method": "Plane-wave PAW DFT in our DFT code. rev-vdW-DF2 made the structures and vibrations, from starts that learned potentials proposed, and r²SCAN+rVV10, optB88-vdW and RPBE are single points on those structures. optB88-vdW is close kin to rev-vdW-DF2, so their agreement shows little, and RPBE has no dispersion, so it binds large fragments too weakly. A star marks what is adsorbed. Each fragment is alone in its cell on a clean face, where a film that grows is crowded and rough. Energies are electronic, with no zero-point energy unless they say so. The slab is Rh125, with its lowest 75 atoms held, in a cell of 1.82 nm² by 25 Å, with a dipole correction. Its k-mesh is 2×2 shifted for structures and 3×3 shifted for energies, which are extrapolated from a Gaussian smearing of 0.2 eV. Each energy had a search for lower electronic states. rev-vdW-DF2's also tested for a magnet, and the other methods have spin only where it found one. Wavenumbers are with the slab held still, so by the reduced mass the stretch of a bond to one of its atoms is too low, by up to about half where that atom is much the lighter. Reactants and products are each at their lowest found, and apart, from runs that aren't among those timed here. Atoms count as bonded within 1.22 times the sum of their covalent radii plus 0.1 Å, and hollows of different stacking aren't told apart.", "search": "The learned potential PET-MAD began 18 scans and 40 guesses with the bonds half made, and refined the lowest, which it also tried at 24 other places. Another learned potential climbed from 32 copies of the lowest tops. DFT tried 4 of the lowest paths, and a lower one may exist. Moves between sites and conformers are taken to be faster than the step. One calculator jumped between all these structures, which is the likely cause of any warning on its trajectory's energy.", "known_errors": ["Against 15 barriers of small molecules on Ru, Rh, Ir and NiAl, derived from measurements (three are those of functionals that match molecular beams, one of them RPBE), the mean absolute error was 0.41 eV (46% of the mean size) in rev-vdW-DF2, 0.50 (55%) in r²SCAN+rVV10, 0.35 (39%) in optB88-vdW and 0.16 (18%) in RPBE. On average rev-vdW-DF2 put the 7 from the gas 0.56 eV (77%) too low, the 5 splittings on the surface 0.29 eV (31%) too low and the 3 recombinations 0.28 eV (22%) too high. In rev-vdW-DF2, 29 differences between them of over 0.2 eV (0.87 on average) were 58% off, and 86% had the right sign. So rev-vdW-DF2 missed our pass mark (0.2 eV and 25%, with differences under 50% off and 85% right in sign). RPBE met it. Trends between faces are barely tested. No measured case had a halogen, a precursor or a large ligand, or was on Mo or a silicide.", "A random 162 steps were searched again on PET-MAD alone, about three times as hard and from another seed. In rev-vdW-DF2 its top was over 0.1 eV lower (about 14% of a typical barrier) in 24, and that much higher in 11. Only 10 of the lower ones were converged saddles that lead to the products, and those were at most 0.5 eV lower.", "As a test of the program alone, VASP made r²SCAN+rVV10 single points on the same structures for 1099 steps of smaller fragments without spin. Its barriers differed from our DFT code's by a mean 0.004 eV (0.6% of their mean size), and by at most 0.03."], "outcome": "The top is a saddle that was converged on DFT's forces, with a negative curvature along its mode. DFT relaxations from its two sides gave the structures before and after it. Those could stop at 0.05 eV/Å, so either may be a shelf and no true minimum.", "top_above_the_reactants_eV": {"rev-vdW-DF2": 0.61, "r²SCAN+rVV10": 0.67, "optB88-vdW": 0.59, "RPBE": 0.53, "range": "0.14 eV, 23% of their mean size (0.08 eV without RPBE)"}, "reaction_energy_eV": {"rev-vdW-DF2": -0.93, "r²SCAN+rVV10": -0.89, "optB88-vdW": -0.93, "RPBE": -1.53, "range": "0.64 eV, 60% of their mean size (0.04 eV without RPBE)", "signs": "agree"}, "rates": {"about": "By transition-state theory, at kT/h over the highest in free energy of the top and the two sides, with no tunnelling, diffusion or count of equivalent paths. Where two fragments meet, a constant is per site, and is to be multiplied by both coverages. The adsorbate's atoms vibrate harmonically on a rigid slab, with imaginary modes and those under 50 cm⁻¹ raised to that, which understates the entropy of what is loosely bound.", "°C": [200, 300, 400], "forward": {"rev-vdW-DF2_zero_point_change_to_the_top_eV": -0.07, "rev-vdW-DF2_prefactor_over_the_top_at_300_°C_per_s": "2.0e+13", "log10_rate_constant_per_s": {"rev-vdW-DF2": [7.5, 8.6, 9.3], "r²SCAN+rVV10": [6.8, 8.0, 8.9], "optB88-vdW": [7.7, 8.8, 9.5], "RPBE": [8.4, 9.3, 10.0], "range": [1.6, 1.3, 1.1], "range_without_RPBE": [0.9, 0.8, 0.6]}}, "backward": {"rev-vdW-DF2_zero_point_change_to_the_top_eV": -0.05, "rev-vdW-DF2_prefactor_over_the_top_at_300_°C_per_s": "5.5e+11", "log10_rate_constant_per_s": {"rev-vdW-DF2": [-4.1, -1.4, 0.6], "r²SCAN+rVV10": [-4.3, -1.5, 0.5], "optB88-vdW": [-3.9, -1.1, 0.8], "RPBE": [-9.6, -5.9, -3.2], "range": [5.7, 4.8, 4.0], "range_without_RPBE": [0.4, 0.4, 0.3]}}}, "in_rev-vdW-DF2": {"apart": {"CF3C(O)2CHC(CF3)O*": "O to 2 Rh (×2); C to 1 Rh (×2); O to 1 Rh", "CHC(CF3)O*": "C to 2 Rh; C to 1 Rh; O to 2 Rh", "CF3C(O)O*": "O to 1 Rh (×2)"}, "along_the_path": {"before": {"eV_against_the_top_on_the_structures_mesh": -0.61, "parting_C3–C5_Å": 1.54, "bonded": "O to 2 Rh (×2); C to 1 Rh (×2); O to 1 Rh"}, "top": {"eV_against_the_top_on_the_structures_mesh": 0.0, "parting_C3–C5_Å": 2.13, "bonded": "O to 2 Rh (×2); C to 1 Rh (×2); O to 1 Rh"}, "after": {"eV_against_the_top_on_the_structures_mesh": -1.54, "parting_C3–C5_Å": 4.12, "bonded": "O to 2 Rh; C to 1 Rh; C to 2 Rh; O to 1 Rh (×2)"}}, "at_the_top": {"bonds_to_the_slab_Å": {"O1–Rh(s)": [2.04, 2.21], "C2–Rh(s)": [2.35], "C3–Rh(s)": [2.0], "O6–Rh(s)": [2.04], "O7–Rh(s)": [2.12, 2.15]}, "own_bonds_Å": {"O1–C2": 1.36, "C2–C3": 1.44, "C5–O6": 1.29, "C5–O7": 1.35, "C5–C8": 1.55, "C8–F9": 1.35, "C8–F10": 1.34, "C8–F11": 1.35, "C2–C12": 1.54, "C12–F13": 1.36, "C12–F14": 1.35, "C12–F15": 1.35}, "bader_charge_e": -1.45, "bader_charges_e": {"O1": -0.96, "C2": 0.51, "C3": -0.18, "C5": 1.34, "O6": -1.04, "O7": -1.01, "C8": 1.8, "F9": -0.61, "F10": -0.62, "F11": -0.62, "C12": 1.76, "F13": -0.63, "F14": -0.64, "F15": -0.61}, "work_function_eV": {"clean": 5.37, "with_it": 5.76}, "d_band_centre_of_the_bonded_atoms_when_clean_eV": -1.69, "largest_move_of_a_slab_atom_Å": 0.14, "wavenumbers_cm-1": "469i 37 49 54 60 65 96 117 141 161 175 183 233 271 312 326 328 381 429 456 476 484 502 527 575 584 588 638 669 678 769 777 822 962 1019 1072 1087 1099 1114 1139 1172 1179 1237 1259 3017", "structure_Å": "O1 0.00 0.00 1.66; C2 -0.06 1.32 1.99; C3 1.13 2.11 1.87; H4 1.19 3.00 2.51; C5 2.99 1.19 2.32; O6 3.86 2.11 2.05; O7 3.00 0.01 1.67; C8 2.83 0.96 3.85; F9 4.01 0.54 4.36; F10 1.90 0.02 4.11; F11 2.49 2.10 4.49; C12 -1.06 1.59 3.14; F13 -1.28 2.92 3.26; F14 -2.25 0.98 2.93; F15 -0.59 1.14 4.32; Rh(s) -1.20 -0.36 0.04; Rh(s) 1.56 -0.38 0.13; Rh(s) -1.04 2.33 0.11; Rh(s) 1.61 2.40 -0.04; Rh(s) 4.32 2.42 0.08; Rh(s) 4.34 -0.35 0.05"}}, "notes": ["Whatever has over nine atoms other than H is in a wider cell than the rest. Each energy is taken against its own cell's clean slab."], "run_times": ["a search for a fragment's poses with the learned potential PET-MAD (140 atoms): 1,481 s on 16 vCPUs (AMD EPYC).", "a search for a step's saddles with the learned potential PET-MAD (140 atoms): 2,628 s on 16 vCPUs (AMD EPYC).", "rev-vdW-DF2 search for a saddle and its ends in our DFT code, with the learned potential PET-MAD choosing the steps, 2 runs (140 atoms): 1,365 to 4,545 s each on 16 vCPUs (AMD EPYC, Intel Xeon).", "rev-vdW-DF2 relaxation of a slab in our DFT code (125 atoms): 209 s on 16 vCPUs (Intel Xeon).", "a run of our DFT code that needed more memory, 2 runs (125 to 140 atoms): 288 to 912 s each on 16 vCPUs (Intel Xeon).", "rev-vdW-DF2 single point on a slab in our DFT code, with a search for lower electronic states, 2 runs (125 to 140 atoms): 492 to 1,073 s each on 32 vCPUs (AMD EPYC, Intel Xeon).", "r²SCAN+rVV10 single point on a slab in our DFT code, with a search for lower electronic states, 2 runs (125 to 140 atoms): 528 to 561 s each on 16 vCPUs (AMD EPYC, Intel Xeon).", "optB88-vdW single point on a slab in our DFT code, with a search for lower electronic states, 2 runs (125 to 140 atoms): 151 to 291 s each on 16 vCPUs (AMD EPYC, Intel Xeon).", "RPBE single point on a slab in our DFT code, with a search for lower electronic states, 2 runs (125 to 140 atoms): 264 to 285 s each on 16 vCPUs (Intel Xeon).", "rev-vdW-DF2 single point on a slab in our DFT code, with a search for lower electronic states (125 atoms): 210 s on 16 vCPUs (Intel Xeon).", "searches for saddles and their ends with a learned potential, and not DFT (140 atoms): 24 s on one shared H100.", "rev-vdW-DF2 force constants of an adsorbate by finite differences in our DFT code, 3 runs (140 atoms): 1,295 to 1,827 s each on 16 vCPUs (AMD EPYC, Intel Xeon)."]}